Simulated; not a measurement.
{"formula": "Sr2InSn5", "space_group": "Immm", "property": "plasma frequency and Fermi velocity", "method": {"name": "r²SCAN", "program": "The DFT code and BoltzTraP2 26.3.1", "known_error": "In our tests on 28 metals, its plasma frequencies missed the measured ones by 13% in the median and were mostly too high, most of all in the magnets Fe and FeSn, at 1.7 and 2.6 times the measured."}, "notes": ["BoltzTraP2 interpolated the bands from 7519 irreducible k-points. The sums over the Fermi surface are at 300 K, without spin–orbit coupling. The plasma frequency is Drude's, unscreened. All electrons are taken to have one mean free path λ, which isn't calculated. Correlations that make electrons heavier are left out.", "The remaining notes are on the crystal's structure and ground state.", "r²SCAN puts grey tin, the reference for Sn, about 0.1 eV per atom too far below white tin, the metal (against the real difference in Mehl et al., arXiv:2010.07168). So a metal's formation energy can be about 0.1 eV too high for each Sn atom, as our fit to measured intermetallics also finds, with a wide scatter. That changes its energy above the hull only where elemental Sn is a competing phase."], "structure": {"cell": {"a": 6.322, "b": 6.71, "c": 10.772}, "sites": [["Sr", "4g", 0, 0.2517, 0], ["In", "2b", 0, 0.5, 0.5], ["Sn", "2c", 0.5, 0.5, 0], ["Sn", "8m", 0.2504, 0, 0.2482]], "relaxed_in": "r²SCAN", "starting_structure": "a calculated one from the Alexandria database"}, "values": {"plasma_frequency_eV": 6.43, "rms_fermi_velocity_1e5_m_per_s": 10.2, "resistivity_times_mean_free_path_1e-16_ohm_m2": 12.8, "lowest_plasma_frequency_eV": 6.05, "highest_plasma_frequency_eV": 7.06, "resistivity_times_mean_free_path_along_best_axis_1e-16_ohm_m2": 11.0, "resistivity_times_mean_free_path_along_worst_axis_1e-16_ohm_m2": 13.9}, "ground_state": {"method": "r²SCAN", "program": "dft", "energy_above_hull_meV_per_atom": 123, "magnetic_order": "none"}, "notes_on_the_results": {"notes": ["The plasma frequency is 7.06 eV along b, 6.13 along c and 6.05 along a, with a root mean square of 6.43. On their own k-mesh, these sums have 0.43 states per eV and atom at the Fermi level.", "The resistivity times λ is 11.0 × 10⁻¹⁶ Ω m² along b, 13.8 along c and 13.9 along a, with a harmonic mean of 12.8."]}, "run_times": {"this_property": ["r²SCAN single point with band energies (8 atoms, 200 k-points, bands at 58 k-points): 20 s on 4 vCPUs (AMD EPYC).", "r²SCAN single point with band energies, 12 runs (8 atoms, 200 k-points): from 11 s (bands at 152 k-points) to 48 s (bands at 2,507 k-points) on 16 vCPUs, summing to 5.5 min.", "BoltzTraP2, band interpolation and Boltzmann transport, 5 runs (8 atoms, 8 bands): from 9 s (58 irreducible k-points) to 54 s (2,647 irreducible k-points) on 4 vCPUs (AMD EPYC), summing to 1.8 min.", "BoltzTraP2, band interpolation and Boltzmann transport (8 atoms, 8 bands, 7,519 irreducible k-points): 4.7 min on 32 vCPUs (AMD EPYC).", "Together these used 4.1 vCPU-hours."]}}